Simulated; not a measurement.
{"formula": "Zn2GaO2N", "space_group": "Cmc2_1", "property": "point defect", "of": {"defect": "Mg on Ga's site"}, "method": {"name": "r²SCAN supercell at one k-point, searched from several starting structures in PBEsol, corrected for its size, and set against HSE06's band edges", "program": "VASP 6.6.1, with our DFT code for the band edges and the permittivity, and pydefect 0.10.1 for the correction", "known_error": "Twenty-four acceptors' levels were 0.26 eV from measured ones on average, and mostly too deep; formation energies were 0.5 eV off for Schottky and Frenkel pairs, nearly all in halides, and a like calculation of neutral oxygen vacancies was 0.8 eV off."}, "notes": ["Charges from +1 to −1 were calculated, in a supercell of 72 atoms whose images lie 9.6 Å apart. There, at one mean-value k-point, away from Γ, VASP relaxed eight defect structures with PBEsol, and then, with r²SCAN, the best at each charge that the defect held. A relaxation stops, often at its first step in the second functional, once it is predicted to gain under 4 meV more in the first or 8 meV in the second, and that gain is counted. One that runs out of steps may have up to 50 meV left. The size correction (after Kumagai and Oba) uses a static permittivity of 9.2 to 10.6 by axis.", "The remaining notes are on the crystal's structure and ground state.", "The gap of an oxide of Zn, Cd, In or tetravalent Sn in r²SCAN is often half the real one."], "caution": "Some of these results are doubtful; see the notes after them.", "values": {"host_band_gap_eV": 2.64, "stable_charges": [0, -1], "transition_levels": [{"charges": "0/-1", "above_valence_band_eV": 1.18, "below_conduction_band_eV": 1.46}], "formation_energy_with_fermi_level_at_valence_band_top_eV": {"0": 2.98, "-1": 4.15}, "formation_energy_with_fermi_level_in_mid_gap_eV": 2.84, "growth_for_these_energies": {"chemical_potentials_from_elements_at_0_K_eV": {"Mg": -2.67, "Ga": -0.5}, "in_equilibrium_with": ["the phases into which the crystal would decompose, in its place", "elemental Zn", "solid ZnO from the Materials Project", "solid ZnGaON from our own calculations", "solid MgO from the Materials Project", "solid ZnGa₂O₄ from the Materials Project"]}, "unpaired_electrons": {"0": 1, "-1": 0}, "capture_of_a_carrier": {"charge_before": 0, "captures": "electron", "zero_phonon_line_eV": 1.46, "relaxation_energy_eV": 0.36, "mean_phonon_energy_meV": 59, "huang_rhys_factor": 6.1, "classical_barrier_to_nonradiative_capture_eV": 0.85, "emission_peak_if_radiative_eV": 1.1, "emission_width_at_300_K_eV": 0.38}}, "structure": {"cell": {"a": 9.607, "b": 5.59, "c": 5.229}, "sites": [["Zn", "8b", 0.1613, 0.1707, 0], ["Ga", "4a", 0, 0.3443, 0.4941], ["O", "8b", 0.1602, 0.1729, 0.6118], ["N", "4a", 0, 0.3433, 0.1331]], "relaxed_in": "r²SCAN", "starting_structure": "a calculated one from the Alexandria database"}, "ground_state": {"method": "r²SCAN", "program": "our DFT code", "energy_above_hull_meV_per_atom": 18, "magnetic_order": "none"}, "notes_on_the_results": {"notes": ["Aligned by the mean electrostatic potential, HSE06's valence-band top lies 0.74 eV below r²SCAN's, and its conduction-band bottom 0.33 eV above r²SCAN's, whose gap is 1.57 eV with the supercell's settings. Unless it is said below, a deep level stays put while those edges move, so its depth changes by that edge's shift.", "At a charge of −1, it has 2 O at 1.96 Å and 2 N at 2.00 Å, where Ga had 2 N at 1.89 Å and 2 O at 1.91 Å. At a charge of 0, with one unpaired electron and 59% of the atoms' spin on two N, it has 2 O at 1.94 Å and 2 N at 2.04 Å, where Ga had 2 N at 1.89 Å and 2 O at 1.91 Å.", "By these energies the crystal can't form from N₂ and O₂ at 1000 K and 1 bar (−1.03 eV for N and −1.10 eV for O), so, of the growths that its competing phases allow, the one that needs the least of those gases is taken, whether or not it is the best. These energies put the crystal 18 meV per atom above its competing phases of other formulas, which is within the functional's error, so it is taken as level with them, which narrows the chemical potentials' range or fixes them.", "At a charge of 0 the defect can capture an electron from the conduction-band bottom, which frees 1.46 eV. The atoms then move, by 1.3 amu^½ Å in mass-weighted distance, and give 0.36 eV to phonons, so the emission peaks at 1.10 eV. Of that relaxation, 0.18 eV is the correction for the cell's size, mostly for the ions' polarisation beyond it. The motion and its forces are only those within the cell. By the forces that set off that motion, the phonons' mean energy is 59 meV, and so the Huang–Rhys factor is 6.1. That makes the band 0.34 eV wide at half its height in the cold, and 0.38 eV at 300 K. The two states' parabolas cross 0.85 eV up, which is the classical barrier to capture without light. Any error in HSE06's gap passes into these energies. Stiff modes rule the phonons' mean energy, so the Huang–Rhys factor is a lower bound. In our tests in GaN, this method's emission peaks were 0.15 to 0.9 eV too low.", "With the Fermi level at the valence-band top, the formation energy is 4.03 eV at a charge of +1. By these runs that charge is never stable, and in a larger cell the defect may not keep it.", "Only the nearest neighbours are listed, so longer bonds may be left out. HSE06 often makes so wide a gap too narrow, by a few tenths of an eV or, in the widest, by over 2 eV, so levels may lie further from one edge or both than is given, and one just inside the true gap may be missed. The edges' error also passes into the formation energies of charged states, and of those with a shallow or localised carrier."]}, "run_times": {"this_property": ["Our DFT code, r²SCAN single point (12 atoms, 72 k-points): 18 s on 4 vCPUs (AMD EPYC 7R43).", "Our DFT code, HSE06 single point (12 atoms, 64 k-points): 21 s on 16 vCPUs (AMD EPYC).", "Our DFT code, r²SCAN single point with band energies (12 atoms, 126 k-points, bands at 4 k-points): 10 s on 4 vCPUs (Intel Xeon Platinum 8375C).", "Our DFT code, r²SCAN DFPT Γ-point phonons, permittivity and Born charges with their ground state (12 atoms, 5×5×5 k-mesh, further k-points of its own for the field's response): 4.1 min on 4 vCPUs (Intel Xeon Platinum 8488C).", "pydefect, finite-size charge corrections, 14 runs: 2 to 3 s each on 4 vCPUs (AMD EPYC), summing to 35 s.", "Its runs, timed or not, include those on the perfect crystal, and any on an element, but not those behind its hull of competing phases."]}}